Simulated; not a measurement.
{"formula": "NaTbSi2O6", "space_group": "P2_1/c", "property": "elastic stiffness", "method": {"name": "r²SCAN, from the stresses under small strains with the atoms relaxed, at 0 K", "program": "our DFT code", "known_error": "In our tests of r²SCAN on semiconductors and insulators without moments, the bulk modulus was typically 6% from the measured one (167 crystals), and the shear modulus 4%, mostly too high (57)."}, "notes": ["The remaining notes are on the crystal's structure and ground state.", "Tb is calculated as trivalent, with its 4f electrons held in the core, so their moment and levels are left out. Its PAW file is pslibrary's, regenerated with an added f projector that was set by agreement with VASP.", "Tb's filled 4f level can really lie above the anions' bands, and narrow the gap greatly.", "The gap in r²SCAN is usually too narrow, unless a real 4f level lies inside it."], "caution": "Some of these results are doubtful; see the notes after them.", "values": {"bulk_modulus_GPa": null, "shear_modulus_GPa": null, "young_modulus_GPa": null, "poisson_ratio": null, "elastically_stable": null, "elastic_constants_GPa": null, "density_g_per_cm3": 4.15}, "structure": {"cell": {"a": 5.42, "b": 13.767, "c": 7.614, "beta": 109.69}, "sites": [["Na", "4e", 0.1357, 0.2287, 0.0521], ["Tb", "4e", 0.0189, 0.5073, 0.7523], ["Si", "4e", 0.4187, 0.6374, 0.0669], ["Si", "4e", 0.4286, 0.6412, 0.6429], ["O", "4e", 0.2015, 0.5615, 0.0802], ["O", "4e", 0.2121, 0.5673, 0.5157], ["O", "4e", 0.268, 0.136, 0.8337], ["O", "4e", 0.2856, 0.1239, 0.3027], ["O", "4e", 0.3147, 0.7482, 0.0813], ["O", "4e", 0.3868, 0.6229, 0.8451]], "relaxed_in": "r²SCAN", "starting_structure": "a calculated one from the Materials Project"}, "ground_state": {"method": "r²SCAN", "program": "our DFT code", "energy_above_hull_meV_per_atom": 0, "magnetic_order_without_4f_moments": "none"}, "notes_on_the_results": {"notes": ["A strain of about 1% moves atoms by up to 0.19 Å, too far for the stresses to be taken as linear in it, so there are no reliable elastic constants. The crystal is very soft along that motion, or unstable. Atoms of the site O5, counting that element's sites in the structure's order, move furthest, one of them roughly along c, under the strain ε₅ = +1.5%, ε₆ = −1.5% (x along a and y in the plane of a and b).", "A linear fit to the stresses all the same gives, in GPa, C₁₁ = 126, C₁₂ = 44.3, C₁₃ = 35.8, C₂₂ = 128, C₂₃ = 21.4, C₃₃ = 133, C₄₄ = 40.2, C₅₅ = 41.6, C₆₆ = 11.0, C₁₅ = 7.3, C₂₅ = 1.6, C₃₅ = −3.4, C₄₆ = −16.8 (atoms relaxed under strains of about 1%, x along a and y in the plane of a and b). Hill's mean of those gives a bulk modulus of 65.4 GPa and a shear modulus of 25.2 GPa. These numbers may be far off, and don't count as results."]}, "run_times": {"this_property": ["Our DFT code, r²SCAN relaxation in a fixed cell for the elastic constants, 8 runs (40 atoms, 40 k-points): from 31 s (6 steps) to 2.4 min (10 steps) on 16 vCPUs, summing to 8.3 min."]}}